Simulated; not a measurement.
{"formula": "Cr(OH)F", "space_group": "P2_12_12_1", "property": "effective masses", "method": {"name": "r²SCAN+U without spin–orbit coupling or phonons, as the bare bands' conductivity masses, averaged over each edge's carriers at 300 K", "program": "The DFT code and BoltzTraP2 26.3.1"}, "notes": ["A carrier's mass is the harmonic mean over directions.", "The distance to the next band is the least at one k-point, among the states within 0.1 eV of the edge.", "The moments are held in their order, which a real crystal may have lost at 300 K. Another order, even of nearly the same energy, can halve or double a heavy mass.", "These masses can depend strongly on the U, and with the same U two codes differed by a quarter in one of our tests. Real carriers in such a crystal may hop as small polarons, which are left out.", "Coordinates of k are in the reciprocal axes of the conventional cell.", "The remaining notes are on the crystal's structure and ground state.", "In our tests on oxides, the gap in r²SCAN with a U missed measured ones by 0.5 eV on average, and was about as often too wide as too narrow.", "r²SCAN+U can choose the wrong magnetic order, or give one to a crystal that really has none."], "caution": "Some of these results are doubtful; see the notes after them.", "values": {"electron_mass_mₑ": 8.7, "electron_masses_by_direction_mₑ": {"along b": 5.5, "along a": 12, "along c": 13}, "electron_density_of_states_mass_mₑ": 10, "effective_density_of_conduction_states_at_300_K_per_cm3": 8.2e+20, "conduction_bottom_at": "Γ", "distance_to_the_next_conduction_band_of_its_spin_eV": 0.27, "hole_mass_mₑ": 11, "hole_masses_by_direction_mₑ": {"along c": 8.0, "along b": 12, "along a": 17}, "hole_density_of_states_mass_mₑ": 13, "effective_density_of_valence_states_at_300_K_per_cm3": 1.2e+21, "valence_top_at": "zone-boundary point k = (0.5, 0, 0)", "distance_to_the_next_valence_band_of_its_spin_eV": 0.02}, "structure": {"cell": {"a": 4.7, "b": 5.176, "c": 6.37}, "sites": [["Cr", "4a", 0.2264, 0.0245, 0.1258], ["O", "4a", 0.0007, 0.3704, 0.1212], ["H", "4a", 0.1591, 0.4931, 0.1078], ["F", "4a", 0.0631, 0.3059, 0.6284]], "relaxed_in": "r²SCAN+U (U = 1 eV on Cr)", "starting_structure": "a calculated one from the Open Quantum Materials Database"}, "ground_state": {"method": "r²SCAN+U", "program": "dft", "energy_above_hull_meV_per_atom": 109, "magnetic_order": "antiferromagnetic"}, "notes_on_the_results": {"notes": ["The gap of these bands, 2.11 eV, is well under HSE06's, 3.71, but HSE06 can overstate the gaps of such compounds, so either may be the nearer."], "on_the_method": {"known_error": "We have no test on magnets or on bands as narrow as its electrons' and holes', whose masses depend strongly on the functional and the U, and whose real carriers often hop as small polarons."}}, "run_times": {"this_property": ["r²SCAN+U single point with band energies, 6 runs (16 atoms, 240 k-points, spin-polarised): from 16 s (bands at 102 k-points) to 72 s (bands at 320 k-points) on 16 vCPUs, summing to 4.0 min.", "BoltzTraP2, band interpolation and Boltzmann transport (16 atoms, 10 bands, 438 irreducible k-points): 14 s on 4 vCPUs (AMD EPYC).", "Together these used 65 vCPU-minutes."]}}